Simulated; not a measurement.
{"formula": "Re3N", "space_group": "P-6m2", "property": "electron–phonon coupling and superconductivity", "method": {"name": "Harmonic phonons and their coupling to the electrons by linear response in r²SCAN, without spin–orbit coupling, and then the isotropic Eliashberg equations, with an assumed μ* of 0.13, the conventional value (arXiv:cond-mat/9604124), which we take at the phonons' root mean square energy", "program": "dft", "known_error": "In our tests on 39 superconductors it gave 0.3 to 5.5 times the measured transition temperature, and typically 1.3 times, on 20 its λ was typically 1.5 times the value inferred from experiment, and a few metals that hardly superconduct, or don't, got transitions of up to 12 K."}, "notes": ["The mesh of phonons stands for a supercell 11 Å wide. The electrons' smearing of 0.4 eV, with which the phonons were calculated, can hide a weak charge-density wave. For the sums over the Fermi surface, the phonons and their coupling were interpolated onto a much denser mesh.", "Spin–orbit coupling is left out, which may matter with Re.", "Our own script gets the gap at 0 K, which is Δ and not 2Δ, from the isotropic transition by Mitrović's fit, the coherence length from that gap, and the penetration depth from λ and the plasma energy, as means over directions for a crystal without defects."], "structure": {"cell": {"a": 2.813, "c": 7.131}, "sites": [["Re", "1a", 0, 0, 0], ["Re", "2h", "1/3", "2/3", 0.3014], ["N", "1b", 0, 0, 0.5]], "relaxed_in": "r²SCAN", "starting_structure": "a calculated one from the Materials Project"}, "values": {"electron_phonon_coupling_lambda": 0.49, "lambda_by_the_element_that_moves": {"Re": 0.39, "N": 0.1}, "three_lowest_branches_share_of_lambda_percent": 35, "most_strongly_coupled_share_of_the_zone_that_gives_half_of_lambda_percent": 44, "superconducting_temperature_K": 1.7, "superconducting_temperature_at_other_mu_star_K": {"0.10": 2.9, "0.16": 0.85}, "superconducting_temperature_anisotropic_K": 1.9, "superconducting_temperature_by_mcmillans_formula_K": 1.9, "superconducting_temperature_by_allen_and_dynes_formula_K": 2.0, "superconducting_gap_meV": 0.25, "gap_spread_percent": 51, "london_penetration_depth_nm": 39, "coherence_length_nm": 370, "sommerfeld_coefficient_with_phonon_enhancement_mJ_per_K2_per_mol_of_formula_units": 5.8, "states_of_both_spins_at_fermi_level_per_eV_per_atom": 0.41, "plasma_energy_eV": 6.3, "root_mean_square_fermi_speed_1e6_m_per_s": 0.66, "coupling_weighted_logarithmic_mean_phonon_energy_meV": 24, "coupling_weighted_root_mean_square_phonon_energy_meV": 33, "lambda_times_mean_square_phonon_energy_meV2": 530, "phonon_energy_below_which_half_of_lambda_lies_meV": 22, "highest_phonon_energy_meV": 77}, "ground_state": {"method": "r²SCAN", "program": "dft", "energy_above_hull_meV_per_atom": 0, "magnetic_order": "none"}, "notes_on_the_results": {"notes": ["The anisotropic transition temperature is from equations that let the gap vary over the Fermi surface, and follow the density of states away from the Fermi level. At a quarter of that temperature, the middle 90% of the states at the Fermi level have gaps of 0.21 to 0.35 meV, a spread of 51% of their mean.", "With an eighth of the points on the mesh for the Fermi surface, λ comes out within 1%, and the transition within 0.1 K. The full mesh's density of states is within 3% of the converged one. The phonons' own mesh wasn't refined."]}, "run_times": {"this_property": ["r²SCAN single point (4 atoms, 256 k-points): 6 s on 4 vCPUs (Intel Xeon).", "r²SCAN relaxation (4 atoms, 1,014 k-points, 5 steps): 14 s on 4 vCPUs (Intel Xeon).", "r²SCAN relaxation (4 atoms, 5,760 k-points, 5 steps): 12 s on 16 vCPUs (Intel Xeon).", "r²SCAN DFPT electron–phonon coupling with its ground state, Boltzmann resistivity and Eliashberg equations (4 atoms, 864 k-points, 32-point q-mesh, 16,384-point fine k- and q-mesh): 8.2 min on 16 vCPUs (Intel Xeon).", "Together these used 2.3 vCPU-hours."]}}